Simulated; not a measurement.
{"material": "amorphous Hf₀.₇Ta₀.₃O₂.₁₅ on monolayer MoS₂", "family": "amorphous insulators on monolayer channels", "design": {"channel": "MoS2", "host": "Hf", "guest": "Ta", "share": 0.3, "nitrogen": 0}, "what": "one periodic stack of amorphous Hf₀.₇Ta₀.₃O₂.₁₅ and monolayer MoS₂, with two interfaces", "formula": "Hf24Mo12Ta10H8O77S24", "method": "A stack is periodic, with one perfect trigonal prismatic sheet of 12 formula units between the two faces of a film of the insulator. The film was melted and quenched alone by the learned potential PET-MAD, with every mass set to 25 u, and four hydrogens on each face, which extra anions balance (two H₂O in an oxide). Restraints kept it within 21 Å, the anions apart, and each hydrogen on an anion near its face. That potential, with D3's dispersion, laid the sheet on the film and set the stack's height. Then r²SCAN+rVV10 relaxed its atoms for up to about eight steps at Γ, and r²SCAN at one other k-point lined up the sheet and the film's middle by the potentials at their atoms. The insulator's edges are medians over 6 cells of the glass alone, which PET-MAD quenched and r²SCAN relaxed. They are from PBE0 with 1/ε∞ of exact exchange, in one snapshot of PET-MAD's zero-point and 300 K vibrations. The sheet is cut from the 2H crystal, as r²SCAN+rVV10 relaxes that. Its edges are the free sheet's in HSE06, each moved as spin–orbit coupling moves r²SCAN's. The code is our DFT code, but for the crystal, the spin–orbit shifts and the glass's ε∞, which are VASP's.", "check_against_measurements": {"summary": "This method failed its check, against 20 barriers for holes by photoemission on MoS₂ and WS₂ of one or more layers. A change of insulator was 1.31 eV off (root mean square), where 0.5 was allowed and predicting no change gives 1.28. The values were 1.0 eV off, and the worst, one each of TiO₂ and ZnO, 2.5 eV. Three changes of channel on silica were 0.95 eV off, against 0.57. Six conduction edges by internal photoemission were from 0.4 eV too low to 1.4 eV too high. These figures are from before hydrogen was tethered to the anions in the melt. The channel's gap, which the barrier for electrons subtracts, is unchecked, as are the density, the permittivity and the bonds.", "properties": {}}, "caveats": ["The barriers rest on the dipoles of the film's faces, which the potential and the assumed amount of hydrogen set, and the standard errors leave that out. The potential feels no long-range field, and nothing keeps a film unpolarised. So a stack's barriers are for the film's middle, between faces whose own can differ by 2 eV. An insulator that is grown on a sheet may meet it quite differently, and its screening of the sheet's gap isn't included.", "A stack has a gap if r²SCAN gives it over 0.3 eV at its one k-point. The others are averaged in, and the mean is unsound if they are the majority.", "By our own rule, a cell is partly crystallised if its cations' strongest Bragg peak is over half a perfect crystal's. Glassy ones have 0.15 to 0.4 of it, and some lie between.", "The hybrid's gaps of these glasses can miss those of real films by about 2 eV either way. Silica's is 9.9 eV against a measured 8.9 (Afanas'ev and Stesmans, 2000).", "The quick quench leaves defects in some films, such as molecules of water, or silicon with under four anions."], "against_photoemission": "This very pair wasn't compared. In the check's HfO₂ on multilayer MoS₂, the barrier for holes is 0.19 eV above the median of 2 series of measurements (whose values span 0.2 eV). This design may miss by another amount.", "this_stack": {"electron_barrier_ev": 1.757, "hole_barrier_ev": 1.923, "r2scan_gap_at_one_k_point_ev": 2.12}, "mean_of_all_stacks": {"electron_barrier_ev": 1.835, "hole_barrier_ev": 1.841, "percent_with_a_gap": 100.0}, "partly_crystallised": false, "strongest_bragg_peak_of_the_cations": 0.329, "closest_pair_across_without_hydrogen": {"atoms": "S–O", "angstrom": 3.04}, "hydrogens_on_no_anion": 0, "oxygens_with_two_or_more_hydrogens": 0, "quench_ps": 13.8, "structure_from_learned_potential": {"lattice_angstrom": [[11.0, 0.0, 0.0], [-5.5, 9.526, 0.0], [0.0, 0.0, 24.412]], "sites_fractional": [["Mo", 0.1701, 0.6644, 0.0643], ["S", 0.836, 0.3317, 0.9995], ["S", 0.8337, 0.33, 0.127], ["Mo", 0.3347, 0.997, 0.0624], ["S", 0.0041, 0.6631, 0.0014], ["S", 0.002, 0.6649, 0.1274], ["Mo", 0.1681, 0.1638, 0.063], ["S", 0.837, 0.8323, 0.9991], ["S", 0.834, 0.831, 0.1258], ["Mo", 0.3348, 0.4979, 0.0631], ["S", 0.0019, 0.1656, 0.9994], ["S", 0.0007, 0.1634, 0.1267], ["Mo", 0.5014, 0.8311, 0.0627], ["S", 0.1681, 0.4981, 0.0001], ["S", 0.1691, 0.4975, 0.1275], ["Mo", 0.5012, 0.3309, 0.0615], ["S", 0.168, 0.9973, 0.999], ["S", 0.1692, 0.9979, 0.1265], ["Mo", 0.6673, 0.664, 0.062], ["S", 0.3331, 0.3308, 0.9989], ["S", 0.3365, 0.3312, 0.1264], ["Mo", 0.8342, 0.9982, 0.0625], ["S", 0.5004, 0.6643, 0.9989], ["S", 0.5024, 0.6653, 0.1263], ["Mo", 0.6674, 0.1635, 0.0624], ["S", 0.3342, 0.8297, 0.9994], ["S", 0.3372, 0.8334, 0.1269], ["Mo", 0.8353, 0.4974, 0.0635], ["S", 0.501, 0.1633, 0.9982], ["S", 0.5001, 0.1655, 0.1249], ["Mo", 0.003, 0.8312, 0.0631], ["S", 0.6704, 0.4981, 0.9988], ["S", 0.6663, 0.4976, 0.1255], ["Mo", 0.0021, 0.3314, 0.0636], ["S", 0.6674, 0.9971, 0.9988], ["S", 0.6678, 0.9976, 0.1264], ["O", 0.7525, 0.8073, 0.5387], ["Hf", 0.4846, 0.3999, 0.6374], ["Hf", 0.7648, 0.7236, 0.6206], ["O", 0.2716, 0.8082, 0.5898], ["O", 0.3871, 0.7629, 0.6893], ["Ta", 0.8326, 0.2745, 0.3618], ["O", 0.547, 0.4878, 0.2609], ["O", 0.0141, 0.0749, 0.8619], ["Ta", 0.0582, 0.1537, 0.7907], ["O", 0.6621, 0.868, 0.716], ["O", 0.7999, 0.4954, 0.237], ["O", 0.4202, 0.4871, 0.4794], ["O", 0.0777, 0.5341, 0.6635], ["Hf", 0.5369, 0.6654, 0.5284], ["Ta", 0.1697, 0.4507, 0.7027], ["O", 0.1968, 0.5876, 0.4599], ["Hf", 0.6436, 0.2058, 0.6509], ["O", 0.4903, 0.9047, 0.7981], ["O", 0.9231, 0.3078, 0.2999], ["O", 0.195, 0.3244, 0.251], ["O", 0.443, 0.1181, 0.7548], ["O", 0.9274, 0.4519, 0.404], ["Hf", 0.4975, 0.6552, 0.7084], ["O", 0.9272, 0.7292, 0.5727], ["O", 0.2921, 0.203, 0.6329], ["Hf", 0.6574, 0.8849, 0.8026], ["O", 0.9076, 0.8458, 0.7873], ["O", 0.5982, 0.3421, 0.6778], ["Hf", 0.376, 0.9145, 0.7385], ["O", 0.6748, 0.0215, 0.6159], ["O", 0.867, 0.7637, 0.436], ["O", 0.33, 0.6094, 0.5447], ["O", 0.1834, 0.0736, 0.7769], ["Ta", 0.837, 0.8025, 0.365], ["O", 0.8453, 0.0629, 0.7793], ["Ta", 0.2188, 0.4302, 0.4979], ["Hf", 0.4691, 0.5508, 0.3983], ["Ta", 0.3437, 0.0485, 0.4401], ["O", 0.7989, 0.4611, 0.4954], ["O", 0.9231, 0.156, 0.5763], ["Hf", 0.3008, 0.7732, 0.5055], ["Ta", 0.3617, 0.339, 0.278], ["O", 0.594, 0.1218, 0.2368], ["O", 0.2374, 0.298, 0.8241], ["O", 0.6246, 0.5894, 0.6789], ["O", 0.3906, 0.8911, 0.4337], ["O", 0.6494, 0.582, 0.3658], ["O", 0.0089, 0.3713, 0.5046], ["Hf", 0.0834, 0.1316, 0.614], ["O", 0.5049, 0.4862, 0.8859], ["Hf", 0.3095, 0.0377, 0.5955], ["O", 0.3202, 0.609, 0.874], ["O", 0.0858, 0.7398, 0.4827], ["Hf", 0.9848, 0.3669, 0.5906], ["O", 0.3649, 0.3663, 0.3512], ["O", 0.1218, 0.0134, 0.5603], ["O", 0.3043, 0.5579, 0.7577], ["O", 0.5636, 0.7334, 0.6187], ["Hf", 0.9769, 0.8595, 0.505], ["Hf", 0.0449, 0.8805, 0.7264], ["O", 0.7005, 0.1318, 0.4984], ["Hf", 0.0405, 0.1188, 0.4207], ["O", 0.0632, 0.2919, 0.6534], ["O", 0.719, 0.8462, 0.8735], ["O", 0.6741, 0.3363, 0.3301], ["O", 0.1584, 0.0199, 0.4508], ["Hf", 0.8233, 0.0476, 0.6917], ["O", 0.177, 0.8232, 0.7562], ["O", 0.5209, 0.8586, 0.5334], ["O", 0.3586, 0.0729, 0.3653], ["Hf", 0.7578, 0.0099, 0.5364], ["O", 0.5544, 0.7382, 0.4464], ["O", 0.7068, 0.8615, 0.3557], ["O", 0.6428, 0.0939, 0.3621], ["Hf", 0.5109, 0.115, 0.3076], ["O", 0.7826, 0.2019, 0.6986], ["O", 0.4499, 0.2324, 0.8628], ["Hf", 0.6467, 0.2712, 0.5167], ["Hf", 0.3884, 0.5094, 0.8283], ["O", 0.5907, 0.5328, 0.5744], ["O", 0.9079, 0.1808, 0.3994], ["O", 0.9592, 0.7372, 0.8939], ["O", 0.5105, 0.22, 0.581], ["O", 0.1874, 0.316, 0.436], ["O", 0.1833, 0.3175, 0.559], ["O", 0.9941, 0.9812, 0.3585], ["Hf", 0.4766, 0.8557, 0.6169], ["Ta", 0.3778, 0.2219, 0.7925], ["Ta", 0.9884, 0.5329, 0.4753], ["O", 0.4497, 0.396, 0.7621], ["Hf", 0.9045, 0.8679, 0.8661], ["Hf", 0.0618, 0.7026, 0.6237], ["O", 0.923, 0.0176, 0.4848], ["O", 0.5583, 0.6757, 0.7888], ["O", 0.4948, 0.2232, 0.46], ["Ta", 0.7086, 0.5094, 0.2997], ["O", 0.0651, 0.3204, 0.7581], ["O", 0.3403, 0.9841, 0.5186], ["O", 0.4374, 0.8978, 0.3125], ["O", 0.9174, 0.7107, 0.677], ["O", 0.3843, 0.1887, 0.2677], ["O", 0.4505, 0.0167, 0.656], ["O", 0.3398, 0.4725, 0.6658], ["O", 0.4123, 0.6623, 0.3561], ["O", 0.8788, 0.9367, 0.6329], ["O", 0.1638, 0.9116, 0.654], ["O", 0.0405, 0.5646, 0.5616], ["O", 0.0264, 0.0741, 0.7085], ["O", 0.8681, 0.6955, 0.3098], ["Hf", 0.5314, 0.8606, 0.3815], ["O", 0.7855, 0.316, 0.5908], ["H", 0.8822, 0.553, 0.2153], ["H", 0.6236, 0.1854, 0.2065], ["H", 0.3593, 0.8185, 0.2956], ["H", 0.1099, 0.3239, 0.2628], ["H", 0.9952, 0.6746, 0.8961], ["H", 0.5792, 0.5635, 0.9054], ["H", 0.4822, 0.3228, 0.8822], ["H", 0.2951, 0.6753, 0.8603]]}, "structure_after_r2scan": {"lattice_angstrom": [[11.0, 0.0, 0.0], [-5.5, 9.526, 0.0], [0.0, 0.0, 24.412]], "sites_fractional": [["Mo", 0.2126, 0.7451, 0.0614], ["S", 0.8786, 0.4123, 0.996], ["S", 0.8785, 0.4111, 0.1238], ["Mo", 0.3787, 0.0783, 0.0603], ["S", 0.0476, 0.7441, 0.9971], ["S", 0.0446, 0.7454, 0.1246], ["Mo", 0.2113, 0.2446, 0.06], ["S", 0.8798, 0.9116, 0.9946], ["S", 0.8781, 0.912, 0.1226], ["Mo", 0.3785, 0.578, 0.0606], ["S", 0.0466, 0.2469, 0.9953], ["S", 0.0436, 0.2435, 0.1235], ["Mo", 0.5454, 0.9114, 0.0599], ["S", 0.212, 0.5793, 0.9973], ["S", 0.2116, 0.5772, 0.1249], ["Mo", 0.5445, 0.4111, 0.0604], ["S", 0.2128, 0.0786, 0.9959], ["S", 0.2114, 0.078, 0.1241], ["Mo", 0.7112, 0.7443, 0.059], ["S", 0.378, 0.4117, 0.9963], ["S", 0.3777, 0.4103, 0.1246], ["Mo", 0.8789, 0.079, 0.0585], ["S", 0.5433, 0.7437, 0.9957], ["S", 0.5465, 0.7453, 0.1239], ["Mo", 0.7114, 0.2449, 0.0599], ["S", 0.3779, 0.9109, 0.9965], ["S", 0.3803, 0.9127, 0.1247], ["Mo", 0.8781, 0.5783, 0.0603], ["S", 0.5445, 0.2449, 0.9962], ["S", 0.5453, 0.2449, 0.1244], ["Mo", 0.0458, 0.9116, 0.0597], ["S", 0.7101, 0.5756, 0.9963], ["S", 0.7111, 0.5792, 0.124], ["Mo", 0.0452, 0.4115, 0.0601], ["S", 0.7106, 0.0784, 0.9953], ["S", 0.7135, 0.0782, 0.1231], ["O", 0.7401, 0.7865, 0.5457], ["Hf", 0.4779, 0.3806, 0.6544], ["Hf", 0.7495, 0.6823, 0.6242], ["O", 0.2533, 0.775, 0.5897], ["O", 0.3295, 0.7032, 0.6871], ["Ta", 0.8152, 0.2411, 0.3657], ["O", 0.5344, 0.4596, 0.2643], ["O", 0.9996, 0.0895, 0.8554], ["Ta", 0.0454, 0.1528, 0.7827], ["O", 0.6153, 0.8693, 0.7118], ["O", 0.7875, 0.467, 0.2426], ["O", 0.4103, 0.4596, 0.4828], ["O", 0.0488, 0.5098, 0.6677], ["Hf", 0.5226, 0.6344, 0.5331], ["Ta", 0.183, 0.4647, 0.6999], ["O", 0.1779, 0.555, 0.4648], ["Hf", 0.6253, 0.17, 0.6435], ["O", 0.4464, 0.8725, 0.7954], ["O", 0.9, 0.2778, 0.3022], ["O", 0.1848, 0.2972, 0.2514], ["O", 0.402, 0.0774, 0.7497], ["O", 0.914, 0.4086, 0.4114], ["Hf", 0.4998, 0.6494, 0.7113], ["O", 0.9161, 0.7058, 0.5752], ["O", 0.3032, 0.181, 0.6363], ["Hf", 0.6317, 0.8897, 0.7984], ["O", 0.8861, 0.8518, 0.786], ["O", 0.6151, 0.325, 0.672], ["Hf", 0.3247, 0.8738, 0.7355], ["O", 0.6571, 0.9892, 0.6152], ["O", 0.8474, 0.7418, 0.4418], ["O", 0.3155, 0.5751, 0.5486], ["O", 0.1569, 0.0581, 0.7723], ["Ta", 0.8226, 0.7758, 0.3693], ["O", 0.828, 0.0605, 0.7679], ["Ta", 0.205, 0.3984, 0.5012], ["Hf", 0.4502, 0.5178, 0.4016], ["Ta", 0.321, 0.0109, 0.4392], ["O", 0.7756, 0.4266, 0.4942], ["O", 0.909, 0.1116, 0.5932], ["Hf", 0.2892, 0.7431, 0.5061], ["Ta", 0.3492, 0.3094, 0.2803], ["O", 0.5978, 0.1192, 0.2408], ["O", 0.2425, 0.293, 0.8167], ["O", 0.625, 0.5762, 0.69], ["O", 0.3733, 0.8577, 0.4344], ["O", 0.6332, 0.555, 0.3702], ["O", 0.0019, 0.3387, 0.5171], ["Hf", 0.1052, 0.1378, 0.616], ["O", 0.5303, 0.4747, 0.8722], ["Hf", 0.2937, 0.0005, 0.596], ["O", 0.3237, 0.5898, 0.8823], ["O", 0.0616, 0.7009, 0.486], ["Hf", 0.9499, 0.3349, 0.6048], ["O", 0.3535, 0.3341, 0.3537], ["O", 0.1058, 0.9837, 0.5689], ["O", 0.3138, 0.5432, 0.7612], ["O", 0.5513, 0.707, 0.6234], ["Hf", 0.966, 0.8352, 0.5088], ["Hf", 0.0078, 0.8576, 0.723], ["O", 0.6887, 0.0929, 0.4925], ["Hf", 0.0297, 0.0954, 0.4242], ["O", 0.1066, 0.3196, 0.6439], ["O", 0.7045, 0.8794, 0.8712], ["O", 0.6574, 0.3077, 0.3362], ["O", 0.1387, 0.9894, 0.4541], ["Hf", 0.8085, 0.0257, 0.6825], ["O", 0.1331, 0.7985, 0.7608], ["O", 0.5026, 0.8267, 0.5373], ["O", 0.3332, 0.0297, 0.3644], ["Hf", 0.7487, 0.9847, 0.5389], ["O", 0.5374, 0.7103, 0.4498], ["O", 0.6929, 0.8341, 0.3571], ["O", 0.6227, 0.0641, 0.3659], ["Hf", 0.4963, 0.0859, 0.3086], ["O", 0.8171, 0.2157, 0.6737], ["O", 0.4391, 0.2087, 0.8547], ["Hf", 0.6303, 0.2294, 0.5114], ["Hf", 0.3897, 0.5034, 0.8307], ["O", 0.5719, 0.5038, 0.5838], ["O", 0.8888, 0.1404, 0.3995], ["O", 0.8792, 0.716, 0.8937], ["O", 0.4953, 0.154, 0.576], ["O", 0.1741, 0.2982, 0.4345], ["O", 0.1902, 0.2676, 0.5516], ["O", 0.9808, 0.9536, 0.3632], ["Hf", 0.4559, 0.8189, 0.6202], ["Ta", 0.3554, 0.1966, 0.7864], ["Ta", 0.9696, 0.4962, 0.4833], ["O", 0.4377, 0.3528, 0.7426], ["Hf", 0.8793, 0.8823, 0.8648], ["Hf", 0.0462, 0.674, 0.6269], ["O", 0.9168, 0.0008, 0.4909], ["O", 0.561, 0.6811, 0.792], ["O", 0.4709, 0.1842, 0.458], ["Ta", 0.693, 0.48, 0.3047], ["O", 0.0687, 0.3247, 0.7519], ["O", 0.3063, 0.9416, 0.5171], ["O", 0.431, 0.8699, 0.3113], ["O", 0.9029, 0.6714, 0.6795], ["O", 0.3692, 0.1577, 0.2699], ["O", 0.4345, 0.9788, 0.6577], ["O", 0.3496, 0.4717, 0.6682], ["O", 0.3983, 0.632, 0.3584], ["O", 0.8467, 0.8698, 0.6581], ["O", 0.1591, 0.8813, 0.6608], ["O", 0.0005, 0.5233, 0.5677], ["O", 0.0239, 0.0836, 0.6998], ["O", 0.8535, 0.666, 0.3158], ["Hf", 0.5172, 0.8297, 0.3833], ["O", 0.7546, 0.2703, 0.5802], ["H", 0.8742, 0.5275, 0.2242], ["H", 0.6867, 0.1712, 0.2226], ["H", 0.3568, 0.7909, 0.2924], ["H", 0.0993, 0.2949, 0.2634], ["H", 0.9339, 0.6714, 0.8994], ["H", 0.6312, 0.5325, 0.8728], ["H", 0.484, 0.3033, 0.8718], ["H", 0.3058, 0.6658, 0.8758]]}, "definitions": "The barrier for holes is the channel's valence edge less the insulator's, and that for electrons is the insulator's conduction edge less the channel's. By our own rule, the glass's valence edge passes over one filled level for every 20 anions, which in oxides usually puts it 0.2 to 0.7 eV under the highest, and with nitrogen can put it further. Its conduction edge passes over up to as many empty levels that are spread over fewer than ten atoms.", "run_times": ["r²SCAN and HSE06 on the channel in our DFT code, 2 runs (3 to 12 atoms): 8 to 30 s each on 16 vCPUs (AMD EPYC, Intel Xeon).", "melt, quench and vibrations of the glass with PET-MAD, 6 runs (104 atoms): 1,465 to 3,469 s each on 4 vCPUs (AMD EPYC, Intel Xeon).", "r²SCAN relaxation of the glass in our DFT code, 6 runs (104 atoms): 164 to 480 s each on 16 vCPUs (AMD EPYC).", "levels of the glass in our DFT code, once with HSE06 and twice with dielectric-dependent PBE0, 6 runs (104 atoms): 425 to 805 s each on 16 vCPUs (AMD EPYC, Intel Xeon).", "melt and quench of the film with PET-MAD, 16 runs (119 atoms): 692 to 2,290 s each on 4 vCPUs (AMD EPYC, Intel Xeon).", "relaxation of the sheet on the film with PET-MAD and D3, 16 runs (155 atoms): 461 to 688 s each on 4 vCPUs (AMD EPYC).", "r²SCAN+rVV10 relaxation of the stack in our DFT code, 16 runs (155 atoms): 71 to 231 s each on 16 vCPUs (AMD EPYC, Intel Xeon)."]}